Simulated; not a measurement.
{"formula": "BaInTaO5", "space_group": "C2/c", "property": "dielectric response", "method": {"name": "r²SCAN perturbation theory, at 0 K", "program": "dft", "known_error": "In our tests against measurements, in r²SCAN, electronic permittivities under 5, in transition metals' compounds, were typically 10% off (4 crystals), and static ones from 20 to 40 were 16% off (20, mostly measured at room temperature)."}, "notes": ["The indices and the reflectance, at normal incidence, hold well below the gap and above the vibrations, and the polarisability is by Clausius and Mossotti's relation. A single permittivity is a mean over directions, and the single index and the reflectance follow from the mean electronic permittivity. The principal indices are listed lowest first, and the birefringence is their spread.", "Tensors have x along a and y in the plane of a and b, and a Born tensor is that of the atom at its site's listed position, with a row for each direction of the field. An element's sites are numbered in the structure's order.", "The listed frequencies are harmonic, at Γ and transverse, with each degenerate set given once. Stability away from Γ wasn't calculated.", "The values leave out spin–orbit coupling.", "The remaining notes are on the crystal's structure and ground state.", "In a wide-gap oxide of Ti, V, Nb, Ta, Mo or W, the gap in r²SCAN is typically 0 to 15% below the measured edge of absorption, by our tests."], "caution": "Some of these results are doubtful; see the notes after them.", "values": {"static_permittivity": 39.8, "electronic_permittivity": 4.1, "ionic_permittivity": 35.7, "refractive_index": 2.02, "principal_refractive_indices": [1.993, 2.027, 2.055], "birefringence": 0.063, "reflectance_below_the_gap": 0.115, "electronic_polarisability_Å3_per_formula_unit": 15.2, "static_permittivity_tensor": [[35.6, 0, -28.3], [0, 15.8, 0], [-28.3, 0, 67.8]], "electronic_permittivity_tensor": [[3.98, 0, 0.04], [0, 4.11, 0], [0.04, 0, 4.22]], "born_charges_e": [{"site": "Ba", "mean": 2.69, "tensor": [[2.7, 0, 0.37], [0, 2.84, 0], [0.38, 0, 2.53]]}, {"site": "In", "mean": 3.25, "tensor": [[3.1, 0, 0.48], [0, 3.59, 0], [-0.05, 0, 3.06]]}, {"site": "Ta", "mean": 7.19, "tensor": [[6.92, 0.35, -0.79], [0.64, 6.51, 0.07], [0.06, 0.34, 8.14]]}, {"site": "O1", "mean": -3.04, "tensor": [[-1.9, 0, 1.75], [0, -1.76, 0], [1.75, 0, -5.46]]}, {"site": "O2", "mean": -2.48, "tensor": [[-1.89, 0.02, 0.05], [-0.15, -3.37, -0.65], [-0.02, -0.77, -2.18]]}, {"site": "O3", "mean": -2.56, "tensor": [[-3.52, -0.81, -0.95], [-0.96, -2.22, -0.35], [-1.05, -0.38, -1.96]]}], "infrared_active_frequencies_cm-1": [55, 69, 101, 104, 124, 144, 168, 173, 198, 220, 248, 256, 282, 298, 317, 335, 376, 379, 408, 496, 547, 561, 611, 707], "permittivity_that_each_adds": [10.6, 10.5, 2.03, 0.11, 1.22, 0.57, 0.65, 0.69, 0.0, 2.3, 0.68, 1.12, 1.36, 0.62, 0.3, 0.38, 0.23, 0.41, 0.0, 0.84, 0.4, 0.49, 0.15, 0.0], "other_optical_frequencies_cm-1": [58, 73, 95, 107, 139, 147, 197, 201, 243, 300, 328, 347, 388, 391, 454, 488, 604, 616, 622, 787, 868], "highest_polar_longitudinal_frequency_cm-1": 737}, "structure": {"cell": {"a": 7.218, "b": 9.798, "c": 7.71, "beta": 113.15}, "sites": [["Ba", "4e", 0, 0.3272, 0.25], ["In", "4e", 0, 0.691, 0.25], ["Ta", "4a", 0, 0, 0], ["O", "4e", 0, 0.0471, 0.25], ["O", "8f", 0.0939, 0.1907, 0.5827], ["O", "8f", 0.2143, 0.4416, 0.9186]], "relaxed_in": "r²SCAN", "starting_structure": "a guess, made by putting other elements into a known structure and scaling its cell"}, "ground_state": {"method": "r²SCAN", "program": "dft", "energy_above_hull_meV_per_atom": 96, "magnetic_order": "none"}, "notes_on_the_results": {"notes": ["The k-mesh may be coarse for the vibrations. It wasn't refined further, since a small error in their forces would change the static permittivity by under 4%.", "Of the 35.7 that the ions add to the mean permittivity, 10.6 comes from the vibration at 55 cm⁻¹ (kinetic energy 63% Ta and 25% Ba) and 10.5 from that at 69 cm⁻¹ (34% Ba, 28% O, 27% Ta and 11% In). The polar vibrations' mean frequency, weighted by what each adds and taken over inverse squares, is 76 cm⁻¹.", "The lowest optical vibration's kinetic energy is 63% Ta and 25% Ba, and the highest one's 99% O.", "The structure's symmetry forbids piezoelectricity."]}, "run_times": {"this_property": ["r²SCAN DFPT Γ-point phonons, permittivity and Born charges with their ground state (16 atoms, 45 k-points, further k-points of its own for the field's response): 57 s on 16 vCPUs (Intel Xeon)."]}}